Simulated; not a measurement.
{"formula": "Sc3Mo", "space_group": "Pnma", "property": "plasma frequency and Fermi velocity", "method": {"name": "r²SCAN", "program": "The DFT code and BoltzTraP2 26.3.1", "known_error": "In our tests on 28 metals, its plasma frequencies missed the measured ones by 13% in the median and were mostly too high, most of all in the magnets Fe and FeSn, at 1.7 and 2.6 times the measured."}, "notes": ["BoltzTraP2 interpolated the bands from 1728 irreducible k-points. The sums over the Fermi surface are at 300 K, without spin–orbit coupling. The plasma frequency is Drude's, unscreened. All electrons are taken to have one mean free path λ, which isn't calculated. Correlations that make electrons heavier are left out."], "values": {"plasma_frequency_eV": 1.83, "rms_fermi_velocity_1e5_m_per_s": 2.11, "resistivity_times_mean_free_path_1e-16_ohm_m2": 33.6, "lowest_plasma_frequency_eV": 1.63, "highest_plasma_frequency_eV": 2.0, "resistivity_times_mean_free_path_along_best_axis_1e-16_ohm_m2": 27.6, "resistivity_times_mean_free_path_along_worst_axis_1e-16_ohm_m2": 43.4}, "structure": {"cell": {"a": 7.523, "b": 8.535, "c": 5.517}, "sites": [["Sc", "4c", 0.0326, 0.25, 0.1062], ["Sc", "8d", 0.1742, 0.066, 0.6125], ["Mo", "4c", 0.373, 0.25, 0.9313]], "relaxed_in": "r²SCAN", "starting_structure": "a calculated one from the Alexandria database"}, "ground_state": {"method": "r²SCAN", "program": "dft", "energy_above_hull_meV_per_atom": 122, "magnetic_order": "none"}, "notes_on_the_results": {"notes": ["The plasma frequency is 2.00 eV along b, 1.86 along c and 1.63 along a, with a root mean square of 1.83. On their own k-mesh, these sums have 0.64 states per eV and atom at the Fermi level.", "The resistivity times λ is 27.6 × 10⁻¹⁶ Ω m² along b, 33.2 along c and 43.4 along a, with a harmonic mean of 33.6."]}, "run_times": {"this_property": ["r²SCAN single point with band energies, 10 runs (16 atoms, 144 k-points): from 15 s (bands at 48 k-points) to 93 s (bands at 864 k-points) on 16 vCPUs, summing to 7.7 min.", "BoltzTraP2, band interpolation and Boltzmann transport, 5 runs (16 atoms, 8 bands): from 3 s (112 irreducible k-points) to 22 s (1,728 irreducible k-points) on 4 vCPUs (AMD EPYC), summing to 39 s.", "Together these used 2.1 vCPU-hours."]}}